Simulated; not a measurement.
{"formula": "Dy3CuSnSe7", "space_group": "P6_3", "property": "lattice thermal conductivity", "of": {"temperature_K": 300}, "method": {"name": "the phonons' Boltzmann equation with three-phonon, four-phonon and isotope scattering, and wave-like tunnelling between branches, on forces from r²SCAN", "program": "Our DFT code, phono3py 4.13 and FourPhonon 1.3, with our own scripts for the force constants", "known_error": "In our test of r²SCAN near 300 K on 44 crystals that are bonded in three dimensions, it lay typically 13% above single crystals' measured values and 50% above polycrystals', and one in ten was off by a factor of 2."}, "notes": ["The crystal is taken as perfectly ordered, and any mixing of its elements on one kind of site, as in a solid solution, would usually lower the conductivity, and greatly if their masses differ widely.", "The conductivity is a mean over directions, for the perfect lattice as it is at 0 K, whether or not that survives to this temperature.", "The force constants were fitted to the forces in 58 randomly displaced supercells, with Born charges found by perturbation theory in our DFT code with r²SCAN.", "The strongest bonds set the cubic forces' share, which says little of a loosely held atom.", "The carriers' medians are weighted by the heat that each mode carries, and that of the free path needn't be the product of the other two. These medians follow whichever modes still carry the heat, so more scattering can raise them.", "Branches are counted from the lowest at each wavevector.", "The phonons' mesh has 225 wavevectors, and a listed mode's share of the heat is that of all its equivalent wavevectors together. The modes nearest Γ also stand for the longer waves that the mesh misses, so their shares, and those of the lowest frequencies, depend on the mesh.", "Tunnelling between branches is in the conductivity, and is left out of the shares of the heat and of the medians.", "The 4f levels of Dy, which scatter phonons and hold heat in a real crystal, are left out.", "An element's sites are numbered in the order in which the structure lists them.", "Wavevectors q are in the reciprocal axes of the conventional cell.", "Our tests of these vibrations against measurement had no crystal with a partly filled 4f shell in the core.", "The values leave out spin–orbit coupling.", "The remaining notes are on the crystal's structure and ground state.", "Dy is calculated as trivalent, with its 4f electrons held in the core, so their moment and levels are left out. Its PAW file is pslibrary's, regenerated with an added f projector that was set by agreement with VASP.", "r²SCAN puts Cu's and Ag's filled d levels too high, so such a compound's gap is typically 0.6 to 1.1 eV too narrow, and can close.", "The ground state's values with spin–orbit coupling are our DFT code's without it, plus the changes that VASP finds in r²SCAN, since our DFT code can't add it with our PAW files that hold 4f electrons in the core."], "structure": {"cell": {"a": 10.17, "c": 6.505}, "sites": [["Dy", "6c", 0.1554, 0.3584, 0], ["Cu", "2a", 0, 0, 0.394], ["Sn", "2b", "1/3", "2/3", 0.5712], ["Se", "2b", "1/3", "2/3", 0.1829], ["Se", "6c", 0.0795, 0.5576, 0.7521], ["Se", "6c", 0.119, 0.2637, 0.4214]], "relaxed_in": "r²SCAN", "starting_structure": "a calculated one from the Materials Project"}, "values": {"conductivity_W_per_m_K": 0.63, "conductivity_by_axis_W_per_m_K": {"a": 0.58, "b": 0.58, "c": 0.72}, "isotopically_pure_conductivity_W_per_m_K": 0.63, "conductivity_in_100_nm_grains_W_per_m_K": 0.55, "conductivity_by_axis_within_one_100_nm_grain_W_per_m_K": {"a": 0.51, "b": 0.51, "c": 0.62}, "frequency_below_which_heat_is_carried_in_100_nm_grains_cm-1": {"50%": 33, "90%": 98}, "percent_of_heat_by_the_lowest_three_branches_in_100_nm_grains": 51, "lattice_thermal_diffusivity_mm2_per_s": 0.38, "isochoric_heat_capacity_MJ_per_m3_K": 1.64, "heat_carriers": {"median_free_path_nm": 11, "median_speed_km_per_s": 1.5, "median_lifetime_ps": 6.3, "percent_of_heat_capacity_that_carries_half_the_heat": 0.72}, "frequency_below_which_heat_is_carried_cm-1": {"50%": 28, "90%": 90}, "percent_of_heat_by_frequency_cm-1": {"0 to 20": 32, "20 to 40": 35, "40 to 60": 15, "60 to 80": 6, "80 to 100": 4, "100 to 120": 3, "120 to 140": 2, "over 140": 3}, "percent_of_heat_by_branch": {"1": 27, "2": 23, "3": 8, "4": 10, "5": 2, "6": 2, "7 to 72": 28}, "modes_that_carry_the_most_heat": [{"branch": 1, "at": "q = (1/5, 0, 0)", "equivalent_wavevectors": 6, "frequency_cm-1": 14, "speed_km_per_s": 1.9, "lifetime_ps": 24, "percent_of_heat": 6.9}, {"branch": 1, "at": "q = (1/5, 0, 1/9)", "equivalent_wavevectors": 12, "frequency_cm-1": 16, "speed_km_per_s": 1.6, "lifetime_ps": 18, "percent_of_heat": 5.7}, {"branch": 4, "at": "q = (1/5, 0, 1/9)", "equivalent_wavevectors": 12, "frequency_cm-1": 33, "speed_km_per_s": 3.0, "lifetime_ps": 5.0, "percent_of_heat": 5.6}, {"branch": 2, "at": "q = (1/5, 0, 0)", "equivalent_wavevectors": 6, "frequency_cm-1": 15, "speed_km_per_s": 1.8, "lifetime_ps": 18, "percent_of_heat": 4.8}, {"branch": 2, "at": "q = (1/5, 0, 1/9)", "equivalent_wavevectors": 12, "frequency_cm-1": 18, "speed_km_per_s": 1.7, "lifetime_ps": 11, "percent_of_heat": 4.2}, {"branch": 1, "at": "q = (0, 0, 1/9)", "equivalent_wavevectors": 2, "frequency_cm-1": 11, "speed_km_per_s": 1.9, "lifetime_ps": 57, "percent_of_heat": 4.0}, {"branch": 2, "at": "q = (0, 0, 1/9)", "equivalent_wavevectors": 2, "frequency_cm-1": 11, "speed_km_per_s": 1.9, "lifetime_ps": 48, "percent_of_heat": 3.3}, {"branch": 3, "at": "q = (0, 0, 1/9)", "equivalent_wavevectors": 2, "frequency_cm-1": 18, "speed_km_per_s": 2.9, "lifetime_ps": 16, "percent_of_heat": 2.8}], "heat_capacity_weighted_anharmonic_linewidth_percent_of_frequency": 2.5, "cubic_forces_at_classical_thermal_displacements_percent_of_harmonic": 19, "four_phonon_percent_of_heat_carrying_phonons_scattering": 14, "tunnelling_percent_of_conductivity": 26}, "ground_state": {"method": "r²SCAN", "program": "our DFT code", "energy_above_hull_meV_per_atom": 30, "magnetic_order_without_4f_moments": "none"}, "notes_on_the_results": {"notes": ["The conductivity would be 15% higher without four-phonon scattering, and 1% lower in the relaxation-time approximation.", "Our own correction for the longest sound waves, which phono3py's mesh samples poorly, gives 12% of the conductivity.", "The grains' walls are taken to scatter every phonon. The conductivity in grains includes 0.16 W/(m K) of tunnelling, which was calculated again with the walls' scattering added to the modes' widths. The values by axis within one grain include tunnelling.", "Tunnelling isn't calculated again for the mean values without four-phonon scattering and with one isotope of each element, but is held at 0.16 W/(m K).", "By the fitted force constants, the lowest optical mode at Γ is 26 cm⁻¹, moving the atoms mostly perpendicular to c, with 72% of its kinetic energy on Dy and 28% on Se (17% on Se2 and 11% on Se3); and the lowest mode of the waves that double the cell, at M, is 27 cm⁻¹, moving the atoms mostly perpendicular to c, with 53% of its kinetic energy on Dy, 36% on Se (22% on Se2 and 11% on Se3) and 11% on Sn. Under 40 cm⁻¹ the fit can be off by tens of cm⁻¹, and can hide a weak instability. A mode can be low because its atoms are heavy, so these shares needn't show which atom is held most loosely.", "A separate calculation of its harmonic spectrum, by frozen waves, found no imaginary mode at its own wavevectors."]}, "run_times": {"this_property": ["Drawing of randomly displaced supercells: 2 s on 4 vCPUs (AMD EPYC).", "Our DFT code, r²SCAN single point, 62 runs: from 17 s (72 atoms, 4 k-points) to 3.2 min (120 atoms, 2×2×2 k-mesh) on 16 vCPUs, summing to 46 min.", "Our DFT code, r²SCAN DFPT permittivity and Born charges with their ground state (24 atoms, 45 k-points, 288-point k-mesh for the field's response in a reduced basis): 22 min on 16 vCPUs (AMD EPYC).", "phono3py and FourPhonon, phonon Boltzmann transport with three-phonon scattering and randomly sampled four-phonon processes, after a fit of force constants to given forces (24 atoms, 225 three-phonon q-points): 3.2 min on 16 vCPUs (AMD EPYC).", "Together these used 19 vCPU-hours."]}}